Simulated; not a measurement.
{"formula": "Ca3Ga2P4", "space_group": "Pnnm", "property": "lattice thermal conductivity", "of": {"temperature_K": 300}, "method": {"name": "the phonons' Boltzmann equation with three-phonon, four-phonon and isotope scattering, and wave-like tunnelling between branches, on forces from r²SCAN", "program": "The DFT code, phono3py 4.13 and FourPhonon 1.3, with our own scripts for the force constants", "known_error": "In our test of r²SCAN near 300 K on 44 crystals that are bonded in three dimensions, it lay typically 13% above single crystals' measured values and 50% above polycrystals', and one in ten was off by a factor of 2."}, "notes": ["The crystal is taken as perfectly ordered, and any mixing of its elements on one kind of site, as in a solid solution, would usually lower the conductivity, and greatly if their masses differ widely.", "The conductivity is a mean over directions, for the perfect lattice as it is at 0 K, whether or not that survives to this temperature.", "The force constants were fitted to the forces in 78 randomly displaced supercells, with Born charges found by perturbation theory with r²SCAN.", "The strongest bonds set the cubic forces' share, which says little of a loosely held atom.", "The carriers' medians are weighted by the heat that each mode carries, and that of the free path needn't be the product of the other two. These medians follow whichever modes still carry the heat, so more scattering can raise them.", "The carriers' speed along a direction is only its part that way, and the figures that name no direction are of the mean.", "Branches are counted from the lowest at each wavevector.", "The phonons' mesh has 405 wavevectors, and a listed mode's share of the heat is that of all its equivalent wavevectors together. The modes nearest Γ also stand for the longer waves that the mesh misses, so their shares, and those of the lowest frequencies, depend on the mesh.", "Tunnelling between branches is in the conductivity, and is left out of the shares of the heat and of the medians.", "An element's sites are numbered in the order in which the structure lists them.", "Wavevectors q are in the reciprocal axes of the conventional cell."], "structure": {"cell": {"a": 6.474, "b": 15.304, "c": 4.01}, "sites": [["Ca", "2a", 0, 0, 0], ["Ca", "4g", 0.2856, 0.1974, 0], ["Ga", "4g", 0.1304, 0.4148, 0], ["P", "4g", 0.2333, 0.5654, 0], ["P", "4g", 0.2507, 0.836, 0]], "relaxed_in": "r²SCAN", "starting_structure": "a calculated one from the Alexandria database"}, "values": {"conductivity_W_per_m_K": 3.6, "conductivity_by_axis_W_per_m_K": {"a": 2.4, "b": 2.6, "c": 5.8}, "isotopically_pure_conductivity_W_per_m_K": 3.7, "conductivity_in_100_nm_grains_W_per_m_K": 2.5, "conductivity_by_axis_within_one_100_nm_grain_W_per_m_K": {"a": 1.6, "b": 1.8, "c": 4.0}, "frequency_below_which_heat_is_carried_in_100_nm_grains_cm-1": {"50%": 76, "90%": 194}, "percent_of_heat_by_the_lowest_three_branches_in_100_nm_grains": 45, "lattice_thermal_diffusivity_mm2_per_s": 2.1, "isochoric_heat_capacity_MJ_per_m3_K": 1.71, "heat_carriers": {"median_free_path_nm": 40, "median_speed_km_per_s": 3.1, "median_lifetime_ps": 9.7, "percent_of_heat_capacity_that_carries_half_the_heat": 0.64}, "heat_carriers_along_the_best_direction": {"median_speed_km_per_s": 2.6, "median_lifetime_ps": 9.2, "percent_of_heat_capacity_that_carries_half_the_heat": 0.58}, "heat_carriers_along_the_worst_direction": {"median_speed_km_per_s": 2.2, "median_lifetime_ps": 13, "percent_of_heat_capacity_that_carries_half_the_heat": 0.27}, "frequency_below_which_heat_is_carried_cm-1": {"50%": 58, "90%": 161}, "percent_of_heat_by_frequency_cm-1": {"0 to 25": 12, "25 to 50": 32, "50 to 75": 20, "75 to 100": 13, "100 to 125": 7, "125 to 150": 5, "150 to 175": 3, "175 to 200": 2, "200 to 225": 1, "over 225": 5}, "percent_of_heat_by_branch": {"1": 20, "2": 21, "3": 17, "4": 10, "5": 7, "6": 1, "7 to 54": 24}, "modes_that_carry_the_most_heat": [{"branch": 3, "at": "q = (0, 0, 1/15)", "equivalent_wavevectors": 2, "frequency_cm-1": 35, "speed_km_per_s": 6.3, "lifetime_ps": 56, "percent_of_heat": 5.4}, {"branch": 3, "at": "q = (1/9, 0, 1/15)", "equivalent_wavevectors": 4, "frequency_cm-1": 46, "speed_km_per_s": 5.9, "lifetime_ps": 26, "percent_of_heat": 4.0}, {"branch": 2, "at": "q = (1/9, 0, 0)", "equivalent_wavevectors": 2, "frequency_cm-1": 21, "speed_km_per_s": 3.6, "lifetime_ps": 99, "percent_of_heat": 3.3}, {"branch": 1, "at": "q = (0, 0, 1/15)", "equivalent_wavevectors": 2, "frequency_cm-1": 21, "speed_km_per_s": 3.7, "lifetime_ps": 95, "percent_of_heat": 3.2}, {"branch": 2, "at": "q = (1/9, 1/3, 1/15)", "equivalent_wavevectors": 8, "frequency_cm-1": 39, "speed_km_per_s": 3.3, "lifetime_ps": 27, "percent_of_heat": 2.7}, {"branch": 2, "at": "q = (0, 1/3, 1/15)", "equivalent_wavevectors": 4, "frequency_cm-1": 34, "speed_km_per_s": 3.5, "lifetime_ps": 36, "percent_of_heat": 2.3}, {"branch": 5, "at": "q = (1/9, 1/3, 1/15)", "equivalent_wavevectors": 8, "frequency_cm-1": 64, "speed_km_per_s": 5.2, "lifetime_ps": 9.1, "percent_of_heat": 2.2}, {"branch": 4, "at": "q = (1/9, 1/3, 0)", "equivalent_wavevectors": 4, "frequency_cm-1": 52, "speed_km_per_s": 5.1, "lifetime_ps": 15, "percent_of_heat": 2.1}], "heat_capacity_weighted_anharmonic_linewidth_percent_of_frequency": 1.6, "cubic_forces_at_classical_thermal_displacements_percent_of_harmonic": 19, "four_phonon_percent_of_heat_carrying_phonons_scattering": 9, "tunnelling_percent_of_conductivity": 6}, "ground_state": {"method": "r²SCAN", "program": "dft", "energy_above_hull_meV_per_atom": 0, "magnetic_order": "none"}, "notes_on_the_results": {"notes": ["The conductivity would be 10% higher without four-phonon scattering, and 1% lower in the relaxation-time approximation.", "Our own correction for the longest sound waves, which phono3py's mesh samples poorly, gives 13% of the conductivity.", "The grains' walls are taken to scatter every phonon. The conductivity in grains includes 0.22 W/(m K) of tunnelling, which was calculated again with the walls' scattering added to the modes' widths. The values by axis within one grain include tunnelling.", "Tunnelling isn't calculated again for the mean values without four-phonon scattering and with one isotope of each element, but is held at 0.22 W/(m K).", "By the fitted force constants, the lowest optical mode at Γ is 54 cm⁻¹, moving the atoms mostly along a, with 48% of its kinetic energy on Ga, 36% on P (21% on P1 and 15% on P2) and 16% on Ca (15% on Ca1); and the lowest mode of the waves that double the cell, at q = (0, 1/2, 0), is 34 cm⁻¹, moving the atoms mostly along a, with 39% of its kinetic energy on Ga, 32% on P (17% on P1 and 16% on P2) and 29% on Ca (17% on Ca2 and 11% on Ca1). Under 40 cm⁻¹ the fit can be off by tens of cm⁻¹, and can hide a weak instability. A mode can be low because its atoms are heavy, so these shares needn't show which atom is held most loosely.", "A separate calculation of its harmonic spectrum, by frozen waves, found no imaginary mode at its own wavevectors.", "The remaining notes are on the crystal's structure and ground state.", "At its size, the gap in r²SCAN is typically 20 to 40% too narrow, by our tests, and can be under half the real one."]}, "run_times": {"this_property": ["Drawing of randomly displaced supercells: 2 s on 4 vCPUs (Intel Xeon).", "r²SCAN single point, 82 runs: from 5 s (54 atoms, 4 k-points) to 43 s (90 atoms, 12 k-points) on 16 vCPUs, summing to 25 min.", "r²SCAN DFPT permittivity and Born charges with their ground state (18 atoms, 56 k-points, 416-point k-mesh for the density and further k-points of its own for the field's response): 1.9 min on 16 vCPUs (AMD EPYC).", "phono3py and FourPhonon, phonon Boltzmann transport with three-phonon scattering and randomly sampled four-phonon processes, after a fit of force constants to given forces (18 atoms, 405 three-phonon q-points): 3.8 min on 16 vCPUs (AMD EPYC).", "Together these used 8.1 vCPU-hours."]}}